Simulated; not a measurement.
{"series": "Fluorite oxides with 4 La on cation sites and 2 Mo on cation sites, in a cell of 32 formula units, stress-free", "what_changes": "the host", "about": "These values are gathered from the members' own records, and the series may have further members that aren't given here. A pair of members is compared in the methods that have both. The methods disagree on it if two put it in opposite orders, each by more than any stated margin, and it's otherwise too close to tell if one is within that margin. Signs are counted likewise. A percentage is null where the mean size is within the margin. Agreement between methods doesn't show that they're right.", "quantities": [{"quantity": "the monoclinic (P2₁/c) phase's energy over the polar phase's, in meV per formula unit", "methods_and_checks": ["DFT, from structures that the learned potential PET-MAD proposed. Each semilocal functional has its own relaxations, and any other method is a single point on those of r²SCAN+rVV10. The nearest checks against measurements follow, for r²SCAN+rVV10. The tetragonal phase's energy over the monoclinic's at 0 K, against the heats of that change in hot HfO2 and ZrO2: 28% too high on 2 values (mark 30%); the change is 98% off. This missed our marks. Whether the dopants with which one lab found a high remanent polarisation (Y, La, Sr, Ba, Nd, Sm and Er) favour polar over monoclinic HfO2, at 6.25%, more than those with a low one (Al, Ga, In, Mg, Co and Ni): 42 of 42 pairs go the right way. This met our marks. The order within either group wasn't tested. Which way HfO2's phases move with more Y, Sr, Ba, Mg or Ce, against experiment: 5 of 6 go the right way. This met our marks. The wrong one is Mg's."], "members": [{"member": "Hf0.5Zr0.5O2", "note": "Its own record lists a doubt. The cell that is listed as the monoclinic phase is strongly distorted, and lies 41% of the way to the tetragonal phase.", "r²SCAN": -33.9, "PBEsol": -26.3, "LDA": -10.6, "HSE06": -46.3}, {"member": "HfO2", "note": "Its own record lists a doubt. The cell that is listed as the monoclinic phase is strongly distorted, and lies 38% of the way to the tetragonal phase.", "r²SCAN": -38.9, "PBEsol": -29.1, "LDA": -13.6, "HSE06": -51.5}, {"member": "ZrO2", "note": "Its own record lists a doubt. The cell that is listed as the monoclinic phase is strongly distorted, and lies 44% of the way to the tetragonal phase.", "r²SCAN": -32.7, "PBEsol": -27.2, "LDA": -12.1, "HSE06": -45.9}]}, {"quantity": "the tetragonal (P4₂/nmc) phase's energy over the polar phase's, in meV per formula unit", "methods_and_checks": ["DFT, from structures that the learned potential PET-MAD proposed. Each semilocal functional has its own relaxations, and any other method is a single point on those of r²SCAN+rVV10. The nearest checks against measurements follow, for r²SCAN+rVV10. The tetragonal phase's energy over the monoclinic's at 0 K, against the heats of that change in hot HfO2 and ZrO2: 28% too high on 2 values (mark 30%); the change is 98% off. This missed our marks. Whether the dopants with which one lab found a high remanent polarisation (Y, La, Sr, Ba, Nd, Sm and Er) favour polar over monoclinic HfO2, at 6.25%, more than those with a low one (Al, Ga, In, Mg, Co and Ni): 42 of 42 pairs go the right way. This met our marks. The order within either group wasn't tested. Which way HfO2's phases move with more Y, Sr, Ba, Mg or Ce, against experiment: 5 of 6 go the right way. This met our marks. The wrong one is Mg's."], "members": [{"member": "Hf0.5Zr0.5O2", "note": "A cell that was begun as the Pbcn phase ended nearest to the tetragonal one, 6.3 meV per formula unit lower in r²SCAN+rVV10, and isn't counted. Its own record lists a doubt. The cell that is listed as tetragonal is so only on average. It has distorted with the cell's own period, and only 35% of the Hf and Zr that could have eight bonds keep them. An undistorted tetragonal phase would lie higher.", "r²SCAN+rVV10": -22.0, "r²SCAN": -22.7, "PBEsol": -23.0, "LDA": -29.3, "HSE06": -28.6}, {"member": "HfO2", "note": "Its own record lists a doubt. The cell that is listed as tetragonal is so only on average. It has distorted with the cell's own period, and only 35% of the Hf and Zr that could have eight bonds keep them. An undistorted tetragonal phase would lie higher.", "r²SCAN+rVV10": -17.1, "r²SCAN": -18.8, "PBEsol": -18.8, "LDA": -19.0, "HSE06": -26.0}, {"member": "ZrO2", "note": "Its own record lists a doubt. The cell that is listed as tetragonal is so only on average. It has distorted with the cell's own period, and only 65% of the Hf and Zr that could have eight bonds keep them. An undistorted tetragonal phase would lie higher.", "r²SCAN+rVV10": -35.4, "r²SCAN": -34.2, "PBEsol": -34.4, "LDA": -47.7, "HSE06": -35.5}], "agreement": {"margin": 2.0, "all methods": {"on_each_member's_sign": {"agree": 3, "disagree": 0}, "on_each_pair's_order": {"agree": 3, "disagree": 0}}, "r²SCAN against r²SCAN+rVV10": {"on_each_member's_sign": {"agree": 3, "disagree": 0}, "on_each_pair's_order": {"agree": 3, "disagree": 0}, "mean_difference": -0.4, "mean_absolute_difference_as_percent_of_the_mean_size": 4.8, "mean_absolute_difference_in_changes_between_members_as_percent_of_their_mean_size": 15.8}, "PBEsol against r²SCAN+rVV10": {"on_each_member's_sign": {"agree": 3, "disagree": 0}, "on_each_pair's_order": {"agree": 3, "disagree": 0}, "mean_difference": -0.567, "mean_absolute_difference_as_percent_of_the_mean_size": 5.0, "mean_absolute_difference_in_changes_between_members_as_percent_of_their_mean_size": 14.8}, "LDA against r²SCAN+rVV10": {"on_each_member's_sign": {"agree": 3, "disagree": 0}, "on_each_pair's_order": {"agree": 3, "disagree": 0}, "mean_difference": -7.17, "mean_absolute_difference_as_percent_of_the_mean_size": 28.9, "mean_absolute_difference_in_changes_between_members_as_percent_of_their_mean_size": 56.8}, "HSE06 against r²SCAN+rVV10": {"on_each_member's_sign": {"agree": 3, "disagree": 0}, "on_each_pair's_order": {"agree": 3, "disagree": 0}, "mean_difference": -5.2, "mean_absolute_difference_as_percent_of_the_mean_size": 20.9, "mean_absolute_difference_in_changes_between_members_as_percent_of_their_mean_size": 48.1}}}, {"quantity": "the polar phase's gap, in eV", "methods_and_checks": ["DFT, from structures that the learned potential PET-MAD proposed. Each semilocal functional has its own relaxations, and any other method is a single point on those of r²SCAN+rVV10. The gap counts a defect's level. The nearest checks against measurements follow. The HSE06 gap, against a film of Hf0.5Zr0.5O2: 6% too high on 1 value (mark 10%). This met our marks."], "members": [{"member": "Hf0.5Zr0.5O2", "r²SCAN+rVV10": 2.2, "r²SCAN": 2.24, "PBEsol": 1.92, "LDA": 1.89, "HSE06": 3.18}, {"member": "HfO2", "r²SCAN+rVV10": 2.08, "r²SCAN": 2.13, "PBEsol": 1.84, "LDA": 1.81, "HSE06": 3.06}, {"member": "ZrO2", "r²SCAN+rVV10": 2.23, "r²SCAN": 2.26, "PBEsol": 1.95, "LDA": 1.92, "HSE06": 3.21}], "agreement": {"margin": 0.03, "all methods": {"on_each_member's_sign": {"agree": 3, "disagree": 0}, "on_each_pair's_order": {"agree": 2, "disagree": 0, "too_close_to_tell": 1}}, "r²SCAN against r²SCAN+rVV10": {"on_each_member's_sign": {"agree": 3, "disagree": 0}, "on_each_pair's_order": {"agree": 2, "disagree": 0, "too_close_to_tell": 1}, "mean_difference": 0.04, "mean_absolute_difference_as_percent_of_the_mean_size": 1.8, "mean_absolute_difference_in_changes_between_members_as_percent_of_their_mean_size": 13.3}, "PBEsol against r²SCAN+rVV10": {"on_each_member's_sign": {"agree": 3, "disagree": 0}, "on_each_pair's_order": {"agree": 2, "disagree": 0, "too_close_to_tell": 1}, "mean_difference": -0.267, "mean_absolute_difference_as_percent_of_the_mean_size": 12.3, "mean_absolute_difference_in_changes_between_members_as_percent_of_their_mean_size": 26.7}, "LDA against r²SCAN+rVV10": {"on_each_member's_sign": {"agree": 3, "disagree": 0}, "on_each_pair's_order": {"agree": 2, "disagree": 0, "too_close_to_tell": 1}, "mean_difference": -0.297, "mean_absolute_difference_as_percent_of_the_mean_size": 13.7, "mean_absolute_difference_in_changes_between_members_as_percent_of_their_mean_size": 26.7}, "HSE06 against r²SCAN+rVV10": {"on_each_member's_sign": {"agree": 3, "disagree": 0}, "on_each_pair's_order": {"agree": 2, "disagree": 0, "too_close_to_tell": 1}, "mean_difference": 0.98, "mean_absolute_difference_as_percent_of_the_mean_size": 45.2, "mean_absolute_difference_in_changes_between_members_as_percent_of_their_mean_size": 0.0}}}, {"quantity": "the barrier to uniform reversal by the tetragonal structure, in meV per formula unit", "methods_and_checks": ["DFT, from structures that the learned potential PET-MAD proposed. Each semilocal functional has its own relaxations, and any other method is a single point on those of r²SCAN+rVV10. A barrier is its top over the starting state, so it leaves out the larger climb from any lower structure on the way. Barriers have no measured values. The nearest checks against measurements follow, for r²SCAN+rVV10. The steepest slope of a uniform reversal's energy against its polarisation, on the route where it's least, against the coercive fields along c of (111) HfO2 films with Ce, Y or Zr: 7.7 times as large on 5 values (mark 50%). This missed our marks. Films switch by nuclei and moving walls."], "members": [{"member": "Hf0.5Zr0.5O2", "note": "Its own record lists a doubt. In r²SCAN, the reversed state of the route by the tetragonal structure relaxed to a structure nearer to the Pbcn phase. The free path reaches the same state as the route by the tetragonal structure over a lower top whose rows are also in step, so that band's barrier may be only an upper bound. The rest of the free path needn't be uniform, though.", "PBEsol": 11.4, "LDA": 13.2, "HSE06": 5.0}, {"member": "HfO2", "note": "No value, as the reversed state relaxed to a structure nearer to the Pbcn phase."}, {"member": "ZrO2", "note": "Its own record lists a doubt. In r²SCAN+rVV10 the band by the tetragonal structure passes through a structure 26 meV per formula unit below both polar states. The barrier that is given counts from the start, and the climb out of that structure is larger. The free path reaches the same state as the route by the tetragonal structure over a lower top whose rows are also in step, so that band's barrier may be only an upper bound. The rest of the free path needn't be uniform, though.", "r²SCAN": 4.3, "PBEsol": 7.7, "LDA": 8.6, "HSE06": 0.9}]}, {"quantity": "the barrier to uniform reversal across the cation planes, in meV per formula unit", "methods_and_checks": ["DFT, from structures that the learned potential PET-MAD proposed. Each semilocal functional has its own relaxations, and any other method is a single point on those of r²SCAN+rVV10. A barrier is its top over the starting state, so it leaves out the larger climb from any lower structure on the way. Barriers have no measured values. The nearest checks against measurements follow, for r²SCAN+rVV10. The steepest slope of a uniform reversal's energy against its polarisation, on the route where it's least, against the coercive fields along c of (111) HfO2 films with Ce, Y or Zr: 7.7 times as large on 5 values (mark 50%). This missed our marks. Films switch by nuclei and moving walls."], "members": [{"member": "Hf0.5Zr0.5O2", "r²SCAN+rVV10": 155.2, "r²SCAN": 168.3, "PBEsol": 153.3, "LDA": 147.8, "HSE06": 187.8}, {"member": "HfO2", "r²SCAN+rVV10": 163.2, "r²SCAN": 175.8, "PBEsol": 160.5, "LDA": 156.8, "HSE06": 193.2}, {"member": "ZrO2", "r²SCAN+rVV10": 144.1, "r²SCAN": 157.3, "PBEsol": 142.3, "LDA": 138.6, "HSE06": 176.3}], "agreement": {"margin": 2.0, "all methods": {"on_each_member's_sign": {"agree": 3, "disagree": 0}, "on_each_pair's_order": {"agree": 3, "disagree": 0}}, "r²SCAN against r²SCAN+rVV10": {"on_each_member's_sign": {"agree": 3, "disagree": 0}, "on_each_pair's_order": {"agree": 3, "disagree": 0}, "mean_difference": 13.0, "mean_absolute_difference_as_percent_of_the_mean_size": 8.4, "mean_absolute_difference_in_changes_between_members_as_percent_of_their_mean_size": 3.1}, "PBEsol against r²SCAN+rVV10": {"on_each_member's_sign": {"agree": 3, "disagree": 0}, "on_each_pair's_order": {"agree": 3, "disagree": 0}, "mean_difference": -2.13, "mean_absolute_difference_as_percent_of_the_mean_size": 1.4, "mean_absolute_difference_in_changes_between_members_as_percent_of_their_mean_size": 4.7}, "LDA against r²SCAN+rVV10": {"on_each_member's_sign": {"agree": 3, "disagree": 0}, "on_each_pair's_order": {"agree": 3, "disagree": 0}, "mean_difference": -6.43, "mean_absolute_difference_as_percent_of_the_mean_size": 4.2, "mean_absolute_difference_in_changes_between_members_as_percent_of_their_mean_size": 9.9}, "HSE06 against r²SCAN+rVV10": {"on_each_member's_sign": {"agree": 3, "disagree": 0}, "on_each_pair's_order": {"agree": 3, "disagree": 0}, "mean_difference": 31.6, "mean_absolute_difference_as_percent_of_the_mean_size": 20.5, "mean_absolute_difference_in_changes_between_members_as_percent_of_their_mean_size": 13.6}}}, {"quantity": "the barrier on the lowest free path found, in meV per formula unit", "methods_and_checks": ["DFT, from structures that the learned potential PET-MAD proposed. Each semilocal functional has its own relaxations, and any other method is a single point on those of r²SCAN+rVV10. A barrier is its top over the starting state, so it leaves out the larger climb from any lower structure on the way. On a free path the rows of atoms needn't reverse in step, so its barrier depends on the cell's size. The main method is r²SCAN+rVV10. The other methods have only the saddle that is highest in the main one. Barriers have no measured values. The nearest checks against measurements follow, for r²SCAN+rVV10. The steepest slope of a uniform reversal's energy against its polarisation, on the route where it's least, against the coercive fields along c of (111) HfO2 films with Ce, Y or Zr: 7.7 times as large on 5 values (mark 50%). This missed our marks. Films switch by nuclei and moving walls."], "members": [{"member": "Hf0.5Zr0.5O2", "note": "Its rows are in step at its top. Not every route had a reversed state to search towards. Its own record lists a doubt. In PET-MAD the free path passes through a structure 15 meV per formula unit below both polar states. The barrier that is given counts from the start, and the climb out of that structure is larger. The structure found as the free path's top lies no higher than an end of its path in HSE06 (-1.7 meV per formula unit), so it's no top there, and isn't given as a barrier.", "r²SCAN+rVV10": 5.1, "r²SCAN": 1.6, "PBEsol": 5.2, "LDA": 6.4}, {"member": "HfO2", "note": "Not every route had a reversed state to search towards. Its own record lists a doubt. In PET-MAD the free path passes through a structure 21 meV per formula unit below both polar states. The barrier that is given counts from the start, and the climb out of that structure is larger.", "r²SCAN+rVV10": 17.9, "r²SCAN": 16.2, "PBEsol": 15.2, "LDA": 16.5, "HSE06": 14.1}, {"member": "ZrO2", "note": "Its rows are in step at its top. Not every route had a reversed state to search towards. Its own record lists a doubt. In PET-MAD the free path passes through a structure 14 meV per formula unit below both polar states. The barrier that is given counts from the start, and the climb out of that structure is larger. The structure found as the free path's top lies no higher than an end of its path in HSE06 (-2.8 meV per formula unit), so it's no top there, and isn't given as a barrier.", "r²SCAN+rVV10": 2.9, "r²SCAN": 0.1, "PBEsol": 3.6, "LDA": 2.6}], "agreement": {"margin": 2.0, "all methods": {"on_each_member's_sign": {"agree": 1, "disagree": 0, "too_close_to_tell": 2}, "on_each_pair's_order": {"agree": 2, "disagree": 0, "too_close_to_tell": 1}}, "r²SCAN against r²SCAN+rVV10": {"on_each_member's_sign": {"agree": 1, "disagree": 0, "too_close_to_tell": 2}, "on_each_pair's_order": {"agree": 2, "disagree": 0, "too_close_to_tell": 1}, "mean_difference": -2.67, "mean_absolute_difference_as_percent_of_the_mean_size": 30.9}, "PBEsol against r²SCAN+rVV10": {"on_each_member's_sign": {"agree": 3, "disagree": 0}, "on_each_pair's_order": {"agree": 2, "disagree": 0, "too_close_to_tell": 1}, "mean_difference": -0.633, "mean_absolute_difference_as_percent_of_the_mean_size": 13.5, "mean_absolute_difference_in_changes_between_members_as_percent_of_their_mean_size": 22.7}, "LDA against r²SCAN+rVV10": {"on_each_member's_sign": {"agree": 3, "disagree": 0}, "on_each_pair's_order": {"agree": 3, "disagree": 0}, "mean_difference": -0.133, "mean_absolute_difference_as_percent_of_the_mean_size": 11.6, "mean_absolute_difference_in_changes_between_members_as_percent_of_their_mean_size": 18.0}}}, {"quantity": "the polarisation that reverses by the tetragonal structure, in μC/cm²", "methods_and_checks": ["DFT, from structures that the learned potential PET-MAD proposed. Each semilocal functional has its own relaxations, and any other method is a single point on those of r²SCAN+rVV10. The nearest checks against measurements follow, for r²SCAN+rVV10. The polarisation by the tetragonal route, against spontaneous ones inferred from Y-doped HfO2 films: 12% off on 3 values (mark 20%). This met our marks. That polarisation, against √3 times the remanent one of (111) HfO2 films with Ce, Y or Zr: 2.1 times as large on 5 values (mark 20%); the changes are 46% off; 2 of 2 go the right way. This missed our marks. A remanent value counts only the part of a film that is polar and switches."], "members": [{"member": "Hf0.5Zr0.5O2", "note": "Its own record lists a doubt. In r²SCAN, the reversed state of the route by the tetragonal structure relaxed to a structure nearer to the Pbcn phase.", "r²SCAN+rVV10": 40.1, "PBEsol": 40.6, "LDA": 44.6}, {"member": "HfO2", "note": "No value, as the reversed state relaxed to a structure nearer to the Pbcn phase."}, {"member": "ZrO2", "r²SCAN+rVV10": 39.1, "r²SCAN": 33.7, "PBEsol": 40.0, "LDA": 42.2}], "agreement": {"margin": 0.3, "all methods": {"on_each_member's_sign": {"agree": 2, "disagree": 0}, "on_each_pair's_order": {"agree": 1, "disagree": 0}}, "PBEsol against r²SCAN+rVV10": {"on_each_member's_sign": {"agree": 2, "disagree": 0}, "on_each_pair's_order": {"agree": 1, "disagree": 0}, "mean_difference": 0.7, "mean_absolute_difference_as_percent_of_the_mean_size": 1.8, "mean_absolute_difference_in_changes_between_members_as_percent_of_their_mean_size": 40.0}, "LDA against r²SCAN+rVV10": {"on_each_member's_sign": {"agree": 2, "disagree": 0}, "on_each_pair's_order": {"agree": 1, "disagree": 0}, "mean_difference": 3.8, "mean_absolute_difference_as_percent_of_the_mean_size": 9.6, "mean_absolute_difference_in_changes_between_members_as_percent_of_their_mean_size": 140.0}}}, {"quantity": "the polarisation that reverses across the cation planes, in μC/cm²", "methods_and_checks": ["DFT, from structures that the learned potential PET-MAD proposed. Each semilocal functional has its own relaxations, and any other method is a single point on those of r²SCAN+rVV10. The nearest checks against measurements follow, for r²SCAN+rVV10. The polarisation by the tetragonal route, against spontaneous ones inferred from Y-doped HfO2 films: 12% off on 3 values (mark 20%). This met our marks. That polarisation, against √3 times the remanent one of (111) HfO2 films with Ce, Y or Zr: 2.1 times as large on 5 values (mark 20%); the changes are 46% off; 2 of 2 go the right way. This missed our marks. A remanent value counts only the part of a film that is polar and switches."], "members": [{"member": "Hf0.5Zr0.5O2", "r²SCAN+rVV10": 74.9, "r²SCAN": 77.0, "PBEsol": 74.9, "LDA": 74.8}, {"member": "HfO2", "r²SCAN+rVV10": 74.4, "r²SCAN": 76.6, "PBEsol": 74.5, "LDA": 73.9}, {"member": "ZrO2", "r²SCAN+rVV10": 74.8, "r²SCAN": 77.0, "PBEsol": 74.7, "LDA": 74.7}], "agreement": {"margin": 0.3, "all methods": {"on_each_member's_sign": {"agree": 3, "disagree": 0}, "on_each_pair's_order": {"agree": 1, "disagree": 0, "too_close_to_tell": 2}}, "r²SCAN against r²SCAN+rVV10": {"on_each_member's_sign": {"agree": 3, "disagree": 0}, "on_each_pair's_order": {"agree": 2, "disagree": 0, "too_close_to_tell": 1}, "mean_difference": 2.17, "mean_absolute_difference_as_percent_of_the_mean_size": 2.9, "mean_absolute_difference_in_changes_between_members_as_percent_of_their_mean_size": 20.0}, "PBEsol against r²SCAN+rVV10": {"on_each_member's_sign": {"agree": 3, "disagree": 0}, "on_each_pair's_order": {"agree": 1, "disagree": 0, "too_close_to_tell": 2}, "mean_difference": 0.0, "mean_absolute_difference_as_percent_of_the_mean_size": 0.1, "mean_absolute_difference_in_changes_between_members_as_percent_of_their_mean_size": 40.0}, "LDA against r²SCAN+rVV10": {"on_each_member's_sign": {"agree": 3, "disagree": 0}, "on_each_pair's_order": {"agree": 2, "disagree": 0, "too_close_to_tell": 1}, "mean_difference": -0.233, "mean_absolute_difference_as_percent_of_the_mean_size": 0.3, "mean_absolute_difference_in_changes_between_members_as_percent_of_their_mean_size": 80.0}}}]}